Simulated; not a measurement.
{"formula": "AgSbTe", "space_group": "C2/m", "property": "electric field gradients and quadrupole couplings", "method": {"name": "r²SCAN+rVV10", "program": "dft", "known_error": "In our tests on 74 crystals, 83 quadrupole couplings of various elements lay typically 10% from the measured ones, and within 25% four times in five, though small ones can be far off."}, "notes": ["The gradients are for atoms at rest. Vzz is the tensor's principal value of largest size. A coupling is the size of eQVzz/h, for the isotope's tabulated quadrupole moment Q (Stone, IAEA, INDC(NDS)-0833, 2021).", "Spin–orbit coupling is left out, which can move the gradients at and beside Sb and Te. In our tests it moved some heavy elements' by next to nothing, and Bi's in Bi₂Se₃ by over half."], "caution": "Some of these results are doubtful; see the notes after them.", "structure": {"cell": {"a": 12.589, "b": 4.11, "c": 7.917, "beta": 128.73}, "sites": [["Ag", "4i", 0.2423, 0, 0.235], ["Sb", "4i", 0.1184, 0, 0.4236], ["Te", "4i", 0.4113, 0, 0.1244]], "relaxed_in": "r²SCAN+rVV10", "starting_structure": "a calculated one from the Alexandria database"}, "values": {"sites": {"Ag": {"Vzz_1e21_V_per_m2": -8.79, "asymmetry": 0.05}, "Sb": {"Vzz_1e21_V_per_m2": -30.2, "asymmetry": 0.03, "Vzz_axis": "at 12° to its shortest bond (to Ag)", "isotope": "121Sb", "quadrupole_coupling_size_MHz": 396, "highest_NQR_line_MHz": 119}, "Te": {"Vzz_1e21_V_per_m2": -25.2, "asymmetry": 0.33}}}, "ground_state": {"method": "r²SCAN+rVV10", "program": "dft", "energy_above_hull_meV_per_atom": 82, "magnetic_order": "none"}, "notes_on_the_results": {"notes": ["By Löwdin's projections, Sb's p orbital along the axis of Vzz holds 1.32 electrons, and the two across it 0.97 each on average. These counts move charge from anions to cations, so they compare only between sites with like neighbours, and to about 0.03 electron. In our tests such counts followed large changes of a gradient, but not always those of about 10%.", "At Ag and Te, a coarser mesh of k-points may change the gradient by up to a quarter, or by 0.04 × 10²¹ V/m² where it is small."]}, "run_times": {"this_property": ["r²SCAN+rVV10 single point with electric field gradients, 2 runs (6 atoms): 19 s (1,200 k-points) and 22 s (2,688 k-points) on 16 vCPUs.", "r²SCAN+rVV10 single point (6 atoms, 540 k-points): 11 s on 16 vCPUs (AMD EPYC).", "Together these used 14 vCPU-minutes."]}}